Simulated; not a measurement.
{"series": "Binding of C₂H₃O₂⁻, to give Cu(I) with n × acetate, at a net charge of +1 − n", "what_changes": "the number of ligands, n", "about": "These values are gathered from the members' own records, and the series may have further members that aren't given here. A pair of members is compared in the methods that have both. The methods disagree on it if two put it in opposite orders, each by more than any stated margin, and it's otherwise too close to tell if one is within that margin. Signs are counted likewise. A percentage is null where the mean size is within the margin. Agreement between methods doesn't show that they're right.", "quantities": [{"quantity": "log₁₀ K of binding, with 12 outer waters", "methods_and_checks": ["Single points in def2-TZVPD and SMD water, with any CCSD(T) in a local approximation (DLPNO) and near its basis limit, on B3LYP-D4's structures and vibrations of the lowest forms that a learned potential proposed, at 25 °C. Any CCSD(T) has ωB97M-V's outer waters. All methods share their arrangements, which scatter by about 6 kJ/mol a solute, so small differences between members may be chance. Against 553 binding constants that were measured, or follow from measured constants, ωB97M-V's values with 12 outer waters were 2.5 powers of ten off on average (50% of their mean size), with a mean error of +1.8. The other methods' average misses were: PBE0-D3(BJ) 3.3, r²SCAN-D4 2.9, CCSD(T) 2.5 (on 131). Between like-charged cases that differ only in the ion or the ligand, the 2741 changes were off by 67% of their measured mean size, and 92% of the 1754 of a power of ten or more had the right sign. Within one oxidation state, the 2708 changes were off by 67% of their measured mean size, and 92% of the 1736 of a power of ten or more had the right sign. The check of ωB97M-V, whose marks were 2 powers of ten, 50% and 85%, was missed."], "members": [{"member": "n = 1", "note": "[Cu(H₂O)₄]⁺ + C₂H₃O₂⁻ ⇌ [Cu(C₂H₃O₂)(H₂O)] + 3 H₂O.", "ωB97M-V": 1.6, "PBE0-D3(BJ)": 2.6, "r²SCAN-D4": 3.2, "CCSD(T)": 5.8}, {"member": "n = 2", "note": "[Cu(C₂H₃O₂)(H₂O)] + C₂H₃O₂⁻ ⇌ [Cu(C₂H₃O₂)₂]⁻ + H₂O.", "ωB97M-V": 0.8, "PBE0-D3(BJ)": 1.2, "r²SCAN-D4": 0.2, "CCSD(T)": 1.3}, {"member": "n = 3", "note": "[Cu(C₂H₃O₂)₂]⁻ + C₂H₃O₂⁻ ⇌ [Cu(C₂H₃O₂)₃]²⁻.", "ωB97M-V": 0.4, "PBE0-D3(BJ)": -0.5, "r²SCAN-D4": 0.8, "CCSD(T)": -2.0}], "agreement": {"margin": 0.5, "all methods": {"on_each_member's_sign": {"agree": 1, "disagree": 1, "too_close_to_tell": 1}, "on_each_pair's_order": {"agree": 2, "disagree": 1}}, "PBE0-D3(BJ) against ωB97M-V": {"on_each_member's_sign": {"agree": 2, "disagree": 0, "too_close_to_tell": 1}, "on_each_pair's_order": {"agree": 2, "disagree": 0, "too_close_to_tell": 1}, "mean_difference": 0.167, "mean_absolute_difference_as_percent_of_the_mean_size": 82.1, "mean_absolute_difference_in_changes_between_members_as_percent_of_their_mean_size": 158.3}, "r²SCAN-D4 against ωB97M-V": {"on_each_member's_sign": {"agree": 1, "disagree": 0, "too_close_to_tell": 2}, "on_each_pair's_order": {"agree": 2, "disagree": 0, "too_close_to_tell": 1}, "mean_difference": 0.467, "mean_absolute_difference_as_percent_of_the_mean_size": 92.9, "mean_absolute_difference_in_changes_between_members_as_percent_of_their_mean_size": 183.3}, "CCSD(T) against ωB97M-V": {"on_each_member's_sign": {"agree": 2, "disagree": 0, "too_close_to_tell": 1}, "on_each_pair's_order": {"agree": 2, "disagree": 0, "too_close_to_tell": 1}, "mean_difference": 0.767, "mean_absolute_difference_as_percent_of_the_mean_size": 253.6, "mean_absolute_difference_in_changes_between_members_as_percent_of_their_mean_size": 550.0}}}, {"quantity": "log₁₀ K of binding, with no outer waters", "methods_and_checks": ["Single points in def2-TZVPD and SMD water, with any CCSD(T) in a local approximation (DLPNO) and near its basis limit, on B3LYP-D4's structures and vibrations of the lowest forms that a learned potential proposed, at 25 °C. Each species' form was chosen by ωB97M-V, allowing for outer waters, and so needn't be its lowest without them, or in another method. Against 553 binding constants that were measured, or follow from measured constants, ωB97M-V's values with no outer waters were 9.3 powers of ten off on average (185% of their mean size), with a mean error of +9.3. The other methods' average misses were: PBE0-D3(BJ) 10.0, r²SCAN-D4 10.1, LC-ωPBE-D3(BJ) 10.4, CCSD(T) 9.1 (on 188). Between like-charged cases that differ only in the ion or the ligand, the 2741 changes were off by 121% of their measured mean size, and 93% of the 1754 of a power of ten or more had the right sign. Within one oxidation state, the 2708 changes were off by 120% of their measured mean size, and 93% of the 1736 of a power of ten or more had the right sign. The check of ωB97M-V, whose marks were 2 powers of ten, 50% and 85%, was missed."], "members": [{"member": "n = 1", "note": "[Cu(H₂O)₄]⁺ + C₂H₃O₂⁻ ⇌ [Cu(C₂H₃O₂)(H₂O)] + 3 H₂O.", "ωB97M-V": 7.7, "PBE0-D3(BJ)": 8.2, "r²SCAN-D4": 8.9, "LC-ωPBE-D3(BJ)": 8.8, "CCSD(T)": 11.8}, {"member": "n = 2", "note": "[Cu(C₂H₃O₂)(H₂O)] + C₂H₃O₂⁻ ⇌ [Cu(C₂H₃O₂)₂]⁻ + H₂O.", "ωB97M-V": 5.2, "PBE0-D3(BJ)": 5.4, "r²SCAN-D4": 6.5, "LC-ωPBE-D3(BJ)": 5.4, "CCSD(T)": 5.7}, {"member": "n = 3", "note": "[Cu(C₂H₃O₂)₂]⁻ + C₂H₃O₂⁻ ⇌ [Cu(C₂H₃O₂)₃]²⁻.", "ωB97M-V": -5.0, "PBE0-D3(BJ)": -5.8, "r²SCAN-D4": -4.4, "LC-ωPBE-D3(BJ)": -5.5, "CCSD(T)": -7.4}], "agreement": {"margin": 0.5, "all methods": {"on_each_member's_sign": {"agree": 3, "disagree": 0}, "on_each_pair's_order": {"agree": 3, "disagree": 0}}, "PBE0-D3(BJ) against ωB97M-V": {"on_each_member's_sign": {"agree": 3, "disagree": 0}, "on_each_pair's_order": {"agree": 3, "disagree": 0}, "mean_difference": -0.0333, "mean_absolute_difference_as_percent_of_the_mean_size": 8.4, "mean_absolute_difference_in_changes_between_members_as_percent_of_their_mean_size": 10.2}, "r²SCAN-D4 against ωB97M-V": {"on_each_member's_sign": {"agree": 3, "disagree": 0}, "on_each_pair's_order": {"agree": 3, "disagree": 0}, "mean_difference": 1.03, "mean_absolute_difference_as_percent_of_the_mean_size": 17.3, "mean_absolute_difference_in_changes_between_members_as_percent_of_their_mean_size": 5.5}, "LC-ωPBE-D3(BJ) against ωB97M-V": {"on_each_member's_sign": {"agree": 3, "disagree": 0}, "on_each_pair's_order": {"agree": 3, "disagree": 0}, "mean_difference": 0.267, "mean_absolute_difference_as_percent_of_the_mean_size": 10.1, "mean_absolute_difference_in_changes_between_members_as_percent_of_their_mean_size": 12.6}, "CCSD(T) against ωB97M-V": {"on_each_member's_sign": {"agree": 3, "disagree": 0}, "on_each_pair's_order": {"agree": 3, "disagree": 0}, "mean_difference": 0.733, "mean_absolute_difference_as_percent_of_the_mean_size": 39.1, "mean_absolute_difference_in_changes_between_members_as_percent_of_their_mean_size": 51.2}}}, {"quantity": "the product's shortest bond from the centre to that ligand, in Å", "methods_and_checks": ["B3LYP-D4 in C-PCM water, with no outer waters. Each species' form was chosen by ωB97M-V, allowing for outer waters, and so needn't be its lowest without them, or in another method."], "members": [{"member": "n = 1", "note": "In [Cu(C₂H₃O₂)(H₂O)].", "B3LYP-D4": 1.873}, {"member": "n = 2", "note": "In [Cu(C₂H₃O₂)₂]⁻.", "B3LYP-D4": 1.879}, {"member": "n = 3", "note": "In [Cu(C₂H₃O₂)₃]²⁻.", "B3LYP-D4": 1.939}]}]}